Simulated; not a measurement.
{"formula": "Rb4Tl3AgBr8", "space_group": "R-3m", "property": "orbital make-up of the electronic states", "method": {"name": "r²SCAN+rVV10, with Löwdin's projections of the states", "program": "our DFT code", "known_error": "In our tests on 61 crystals, our DFT code and VASP agreed within 0.05 eV on a centre and 1 point on a share nine times in ten, but another choice of orbitals often changes a share by 10 to 60% of itself, and typically moves a centre by 0.1 eV, or by 0.3 for an early metal's d and 0.7 for a metal's p."}, "notes": ["Our DFT code projects the states on free atoms' orbitals, made orthogonal by Löwdin's method, and our own script averages over energy, so counts and shares are approximate.", "A shell's centre is the mean energy of the middle 80% of its filled states, over all its element's atoms, and its marks are the means around their 10% and 90% points. Its count includes its share of the bonds, so a formally empty shell has one too.", "Energies are from the valence-band top, and states are counted down to −12 eV, or −17 for Rb 4p, Tl 6s, Tl 6p and Br 4p. A shell may have gaps between its marks, so its centre is a mean and needn't be a level. Weight in a distant band can pull a mark far out, and the centre too.", "The shares of the highest filled and the lowest empty state are means over any states that are degenerate with them. Those within 0.3 eV can differ, since a flatter band nearby can outweigh that state.", "These states are calculated without spin–orbit coupling, which would split Br 4p, Rb 4p and Tl 6p.", "The remaining notes are on the crystal's structure and ground state.", "r²SCAN+rVV10 puts Cu's and Ag's filled d levels too high, so such a compound's gap is typically 1 to 2 eV too narrow, and can close.", "With spin–orbit coupling a gap in r²SCAN+rVV10 is usually too narrow, so it needn't be nearer the real one than the gap without."], "caution": "Some of these results are doubtful; see the notes after them.", "structure": {"cell": {"a": 9.422, "c": 22.554}, "sites": [["Rb", "3a", 0, 0, 0], ["Rb", "9e", 0.5, 0, 0], ["Tl", "9d", 0.5, 0, 0.5], ["Ag", "3b", 0, 0, 0.5], ["Br", "6c", 0, 0, 0.2477], ["Br", "18h", 0.1544, 0.8456, 0.5748]], "relaxed_in": "r²SCAN+rVV10", "starting_structure": "a calculated one from the Alexandria database"}, "values": {"filled_shells": {"Rb 4p": {"electrons_per_atom": 6.0, "centre_eV": -9.61, "lower_mark_eV": -10.2, "upper_mark_eV": -9.4}, "Tl 6s": {"electrons_per_atom": 2.0, "centre_eV": -3.24, "lower_mark_eV": -4.2, "upper_mark_eV": -0.1}, "Tl 6p": {"electrons_per_atom": 0.8, "centre_eV": null, "lower_mark_eV": null, "upper_mark_eV": -1.3}, "Ag 4d": {"electrons_per_atom": 10.0, "centre_eV": -1.57, "lower_mark_eV": -2.4, "upper_mark_eV": -0.2}, "Br 4p": {"electrons_per_atom": 5.6, "centre_eV": -1.39, "lower_mark_eV": -2.6, "upper_mark_eV": -0.3}}, "shares_within_0.3_eV_of_the_valence_band_top_percent": {"Br 4p": 64, "Tl 6s": 17, "Ag 4d": 16, "the rest": 2}, "shares_within_0.3_eV_of_the_conduction_band_bottom_percent": {"Tl 6p": 40, "Br 4p": 7, "Tl 6s": 2, "the rest": 51}, "shares_of_the_highest_filled_state_percent": {"Br 4p": 70, "Tl 6s": 28, "the rest": 2}, "shares_of_the_lowest_empty_state_percent": {"Tl 6p": 57, "Br 4p": 5, "the rest": 37}}, "ground_state": {"method": "r²SCAN+rVV10", "program": "our DFT code", "energy_above_hull_meV_per_atom": 53, "magnetic_order": "none"}, "notes_on_the_results": {"notes": ["Part of Tl 6p lies far down, among the s bands, which pull its lower mark down to −13.7 eV, and can pull its centre too, which comes out at −3.66 eV, so neither is given as a value.", "The highest energy at which Rb 4p holds most of the states is −9.33 eV, and the next band begins 5.00 eV above that.", "The rest of the states lies in shells that aren't named, such as most elements' outer s, or in no orbital, as between the atoms. At the conduction-band bottom it is so large that the named shells are a poor description. Most metals' empty p shells aren't projected on, so their neighbours' counts and shares take in part of that weight.", "The remaining notes are on the crystal's structure and ground state.", "The crystal's relaxation began in space group C2/m with 16 atoms in the primitive cell, and ended within 0.03 Å of the higher symmetry of space group R-3m."]}, "run_times": {"this_property": ["Our DFT code, r²SCAN+rVV10 single point with density of states (16 atoms, 4×4×4 k-mesh, 8×8×8 k-mesh for the density of states): 63 s on 16 vCPUs (Intel Xeon)."]}}